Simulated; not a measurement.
{"formula": "LaCoAg", "space_group": "C2/m", "property": "plasma frequency and Fermi velocity", "method": {"name": "r²SCAN", "program": "The DFT code and BoltzTraP2 26.3.1", "known_error": "In our tests on 28 metals, its plasma frequencies missed the measured ones by 13% in the median and were mostly too high, most of all in the magnets Fe and FeSn, at 1.7 and 2.6 times the measured."}, "notes": ["BoltzTraP2 interpolated the bands from 614 irreducible k-points. The sums over the Fermi surface are at 300 K, without spin–orbit coupling. The plasma frequency is Drude's, unscreened. All electrons are taken to have one mean free path λ, which isn't calculated. Correlations that make electrons heavier are left out.", "These are the figures of the magnetic order that is given, and can change much with that order.", "The remaining notes are on the crystal's structure and ground state.", "r²SCAN puts the magnetic metals Cr, Fe and Co too low in energy beside many of their compounds, so one that has been made can seem unstable, most of all where that element is among its competing phases.", "r²SCAN can give a metal moments that are too large, or that the real one lacks, and can choose the wrong order."], "values": {"plasma_frequency_eV": 1.85, "rms_fermi_velocity_1e5_m_per_s": 2.29, "resistivity_times_mean_free_path_1e-16_ohm_m2": 35.6, "lowest_plasma_frequency_eV": 1.53, "highest_plasma_frequency_eV": 2.2, "resistivity_times_mean_free_path_along_best_axis_1e-16_ohm_m2": 26.1, "resistivity_times_mean_free_path_along_worst_axis_1e-16_ohm_m2": 47.2}, "structure": {"cell": {"a": 12.97, "b": 4.138, "c": 4.983, "beta": 102.61}, "sites": [["La", "4i", 0.1232, 0, 0.3218], ["Co", "4i", 0.2277, 0, 0.9155], ["Ag", "4i", 0.4216, 0, 0.219]], "relaxed_in": "r²SCAN", "starting_structure": "a calculated one from the Alexandria database"}, "ground_state": {"method": "r²SCAN", "program": "dft", "energy_above_hull_meV_per_atom": 134, "magnetic_order": "antiferromagnetic"}, "notes_on_the_results": {"notes": ["The plasma frequency is 2.20 eV at 11° from the normal to the ab plane, 1.75 along b and 1.53 at 11° from a, with a root mean square of 1.85. On their own k-mesh, these sums have 0.54 states per eV and atom at the Fermi level.", "The resistivity times λ is 26.1 × 10⁻¹⁶ Ω m² at 14° from the normal to the ab plane, 40.1 along b and 47.2 at 14° from a, with a harmonic mean of 35.6."]}, "run_times": {"this_property": ["r²SCAN single point with band energies, 6 runs (12 atoms, 384 k-points, spin-polarised): from 26 s (bands at 85 k-points) to 2.8 min (bands at 320 k-points) on 16 vCPUs, summing to 8.3 min.", "BoltzTraP2, band interpolation and Boltzmann transport, 3 runs (12 atoms, 14 bands): from 4 s (221 irreducible k-points) to 5 s (614 irreducible k-points) on 4 vCPUs (Intel Xeon), summing to 14 s.", "Together these used 2.2 vCPU-hours."]}}